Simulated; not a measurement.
{"formula": "Ba2NiSbN", "space_group": "P4/mmm", "property": "orbital make-up of the electronic states", "method": {"name": "r²SCAN+rVV10, with Löwdin's projections of the states", "program": "our DFT code", "known_error": "In our tests on 61 crystals, our DFT code and VASP agreed within 0.05 eV on a centre and 1 point on a share nine times in ten, but another choice of orbitals often changes a share by 10 to 60% of itself, and typically moves a centre by 0.1 eV, or by 0.3 for an early metal's d and 0.7 for a metal's p."}, "notes": ["Our DFT code projects the states on free atoms' orbitals, made orthogonal by Löwdin's method, and our own script averages over energy, so counts and shares are approximate.", "A shell's centre is the mean energy of the middle 80% of its filled states, over all its element's atoms, and its marks are the means around their 10% and 90% points. Its count includes its share of the bonds, so a formally empty shell has one too.", "What a shell has below the lowest energy that is counted, as in the 2s bands of N, O and F, is left out, so its count can be short.", "Energies are from the Fermi level, and states are counted down to −12 eV, or −17 for Ba 5p and Sb 5s. A shell may have gaps between its marks, so its centre is a mean and needn't be a level. Weight in a distant band can pull a mark far out, and the centre too.", "Densities of states are of both spins, and are converged to about 5%, except beside narrow peaks and in dips. Those at the Fermi level are averaged over about 0.1 eV, so beside a steep edge they take in its tail.", "The rest of the states lies in shells that aren't named, such as most elements' outer s, or in no orbital, as between the atoms. Most metals' empty p shells aren't projected on, so their neighbours' counts and shares take in part of that weight.", "The empty d shell of Ba is projected on for the shares, and not for the counts.", "The d shell of Ba is wide enough to take in part of the neighbours' states, so its weight at the Fermi level can be too high.", "These states are calculated without spin–orbit coupling, which would split Ba 5p and Sb 5p."], "values": {"filled_shells": {"Ba 5p": {"electrons_per_atom": 6.0, "centre_eV": -13.7, "lower_mark_eV": -14.6, "upper_mark_eV": -13.0}, "Ni 3d": {"electrons_per_atom": 8.6, "centre_eV": -2.09, "lower_mark_eV": -4.4, "upper_mark_eV": -1.1}, "Sb 5s": {"electrons_per_atom": 1.8, "centre_eV": -8.54, "lower_mark_eV": -9.7, "upper_mark_eV": -7.4}, "Sb 5p": {"electrons_per_atom": 4.4, "centre_eV": -1.77, "lower_mark_eV": -2.9, "upper_mark_eV": -0.7}, "N 2p": {"electrons_per_atom": 4.4, "centre_eV": -3.71, "lower_mark_eV": -5.8, "upper_mark_eV": -1.2}}, "states_at_the_fermi_level_per_eV_per_atom": 0.32, "mean_states_per_eV_per_atom_in_ranges_from_the_fermi_level": {"−1.5 to 0 eV": 0.62, "−0.3 to 0 eV": 0.34, "0 to 0.3 eV": 0.35, "0 to 1.5 eV": 0.39}, "shares_at_the_fermi_level_percent": {"Ni 3d": 37, "N 2p": 23, "Ba 5d": 18, "Sb 5p": 16, "Sb 5s": 1, "the rest": 5}, "states_at_the_fermi_level_per_eV_per_atom_of_its_element": {"Ba 5d": 0.14, "Ni 3d": 0.59, "Sb 5s": 0.011, "Sb 5p": 0.26, "N 2p": 0.37}}, "structure": {"cell": {"a": 6.026, "c": 3.523}, "sites": [["Ba", "2e", 0, 0.5, 0.5], ["Ni", "1a", 0, 0, 0], ["Sb", "1c", 0.5, 0.5, 0], ["N", "1b", 0, 0, 0.5]], "relaxed_in": "r²SCAN+rVV10", "starting_structure": "a calculated one from the Alexandria database"}, "ground_state": {"method": "r²SCAN+rVV10", "program": "our DFT code", "energy_above_hull_meV_per_atom": 89, "magnetic_order": "none"}, "notes_on_the_results": {"notes": ["Within 1.5 eV of the Fermi level the density of states, per eV and atom and averaged over about 0.1 eV, is highest (1.47) at the lower end of that range. Within 1.5 eV of the Fermi level it is lowest (0.22) at +1.05 eV."]}, "run_times": {"this_property": ["Our DFT code, r²SCAN+rVV10 single point with density of states, 2 runs (5 atoms, 360 k-points, 2,299-point k-mesh for the density of states): 42 to 51 s each on 4 vCPUs (Intel Xeon).", "Of these, the runs added for the analysis of the shells (methods run: r²SCAN+rVV10) used 3.4 vCPU-minutes.", "Of these, the runs added for the analysis of the Fermi level (methods run: r²SCAN+rVV10) used 2.8 vCPU-minutes.", "A calculation may also rest on runs that weren't added for it."]}}